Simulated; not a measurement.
{"formula": "CsCrPuCl6", "space_group": "C2", "property": "magnetic ground state among collinear orders", "method": {"name": "r²SCAN+U+rVV10 (U = 1 eV on Cr)", "program": "dft", "known_error": "On oxides and halides with a U in our tests, it told rightly whether a magnet has a net moment or is an antiferromagnet in 158 of 184, missed measured ordered moments by 0.3 μB on average, and gave an order to 10 of 11 that really have none."}, "notes": ["The moments are spins alone, and a site's is that within a sphere whose radius is about 0.4 of its atom's shortest bond.", "The values with spin–orbit coupling rest on a further run, with no atom moved and the spins started along c. All the others leave it out. A small change in an actinide's spin doesn't show that the coupling matters little.", "A partly filled 5f shell has several states in r²SCAN, and a calculation can end in one that is up to 0.1 eV per atom above the lowest, with another gap and another ranking of the magnetic orders.", "The moments on plutonium are the spins alone, without the orbital moment, which opposes the spin and is usually as large or larger. The real moments on plutonium, and their order, may be quite different, or they may vanish. With five 5f electrons plutonium's real moment is about 1 μB at most, and with six it is zero, so a larger spin here doesn't mean a larger real moment.", "r²SCAN puts the filled 5f levels of plutonium too high and the empty ones too low, so the real gap may be much wider than r²SCAN's, as it was by 1.5 to 2 eV in our tests of three dioxides.", "With a U, an order of the d orbitals can distort a crystal far more than it really does."], "caution": "Some of these results are doubtful; see the notes after them.", "values": {"magnetic_order": "antiferromagnetic", "kind_of_order_is_decided_in_this_method": true, "net_moment_μB_per_formula_unit": 0.0, "site_moments_μB": {"Cr": [3.44, -3.44], "Pu": [4.68, -4.68]}, "with_spin_orbit": {"sizes_of_spin_moments_μB": {"Cr": 3.44, "Pu": 4.52}}, "without_it_on_the_same_k_points": {"sizes_of_spin_moments_μB": {"Cr": 3.44, "Pu": 4.68}}, "list_of_orders": [{"order": "the ground state's order (spins opposed in none of the Cr–Pu pairs at 3.92 Å, all at 3.95 Å and none of the Cr–Cr pairs at 7.66 Å)", "energy_meV_per_magnetic_atom": -3.4}, {"order": "spins opposed in none of the Cr–Pu pairs at 3.92 Å, all at 3.95 Å and all of the Cr–Cr pairs at 7.66 Å", "energy_meV_per_magnetic_atom": -3.4}, {"order": "spins opposed in half of the Cr–Pu pairs at 3.92 Å, all at 3.95 Å and all of the Cr–Cr pairs at 7.66 Å", "energy_meV_per_magnetic_atom": -2.4}, {"order": "spins opposed in all of the Cr–Pu pairs at 3.92 Å, all at 3.95 Å and all of the Cr–Cr pairs at 7.66 Å", "energy_meV_per_magnetic_atom": -1.6}, {"order": "Cr opposed to Pu (spins opposed in all of the Cr–Pu pairs at 3.92 Å, all at 3.95 Å and none of the Cr–Cr pairs at 7.66 Å)", "energy_meV_per_magnetic_atom": -1.6}, {"order": "parallel spins", "energy_meV_per_magnetic_atom": 0}]}, "structure": {"cell": {"a": 7.009, "b": 11.423, "c": 7.658, "beta": 93.68}, "sites": [["Cs", "2a", 0, 0, 0], ["Cr", "2b", 0, 0.6867, 0.5], ["Pu", "2b", 0, 0.3409, 0.5], ["Cl", "4c", 0.137, 0.5355, 0.6851], ["Cl", "4c", 0.1728, 0.8325, 0.6757], ["Cl", "4c", 0.1975, 0.2021, 0.7269]], "relaxed_in": "r²SCAN+U+rVV10 (U = 1 eV on Cr)", "starting_structure": "a calculated one from the Alexandria database"}, "ground_state": {"method": "r²SCAN+U+rVV10", "program": "dft", "energy_above_hull_meV_per_atom": 74}, "notes_on_the_results": {"notes": ["By their coarse meshes of k-points, the list's energies can be several meV off.", "The crystal's relaxation began in space group P312 with 9 atoms in the primitive cell, and didn't keep that symmetry.", "Spins are parallel out to 3.92 Å, and opposed in all of the Cr–Pu pairs at 3.95 Å. The spins form (010) layers 1.8 to 3.9 Å apart, two up and two down.", "This is the lowest state found from 12 collinear starts. The list's distances and energies, per Cr or Pu atom, are from rougher runs with fewer k-points, on the structure relaxed from parallel spins. With the full k-points, and relaxed only where that promised a gain, this state lies 3.4 meV per Cr or Pu atom below parallel spins. Relaxing this order promised next to no gain, so its structure is the one to which the parallel start relaxed. The list leaves out further states, from −2.4 up.", "The electrons with a U may settle in several states, and this is the lowest that a search found in this cell. The orbitals with a U have less symmetry than the starting structure, and the atoms were free to follow."]}}